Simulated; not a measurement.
{"formula": "RhPtBi2", "space_group": "Pm", "property": "plasma frequency and Fermi velocity", "method": {"name": "r²SCAN", "program": "The DFT code and BoltzTraP2 26.3.1", "known_error": "In our tests on 28 metals, its plasma frequencies missed the measured ones by 13% in the median and were mostly too high, most of all in the magnets Fe and FeSn, at 1.7 and 2.6 times the measured."}, "notes": ["BoltzTraP2 interpolated the bands from 1746 irreducible k-points. The sums over the Fermi surface are at 300 K, without spin–orbit coupling. The plasma frequency is Drude's, unscreened. All electrons are taken to have one mean free path λ, which isn't calculated. Correlations that make electrons heavier are left out."], "caution": "The crystal's structure or ground state is in some doubt; see the notes after the results.", "structure": {"cell": {"a": 3.991, "b": 3.941, "c": 5.545, "beta": 104.32}, "sites": [["Rh", "1a", 0, 0, 0], ["Pt", "1b", 0.2957, 0.5, 0.3562], ["Bi", "1a", 0.8183, 0, 0.4727], ["Bi", "1b", 0.4909, 0.5, 0.8926]], "relaxed_in": "r²SCAN", "starting_structure": "a calculated one from the Alexandria database"}, "values": {"plasma_frequency_eV": 5.42, "rms_fermi_velocity_1e5_m_per_s": 7.25, "resistivity_times_mean_free_path_1e-16_ohm_m2": 12.6, "lowest_plasma_frequency_eV": 4.77, "highest_plasma_frequency_eV": 6.27, "resistivity_times_mean_free_path_along_best_axis_1e-16_ohm_m2": 9.71, "resistivity_times_mean_free_path_along_worst_axis_1e-16_ohm_m2": 15.6}, "ground_state": {"method": "r²SCAN", "program": "dft", "energy_above_hull_meV_per_atom": 97, "magnetic_order": "none"}, "notes_on_the_results": {"notes": ["The plasma frequency is 6.27 eV at 20° from [10−1], 5.09 along b and 4.77 along [101], with a root mean square of 5.42. On their own k-mesh, these sums have 0.45 states per eV and atom at the Fermi level.", "The resistivity times λ is 9.71 × 10⁻¹⁶ Ω m² at 17° from [10−1], 14.2 along b and 15.6 at 2° from [101], with a harmonic mean of 12.6.", "The remaining notes are on the crystal's structure and ground state.", "The crystal's relaxation moved far from the starting structure.", "Another structure of this formula, one from OQMD in space group P-3m1, lies 91 meV per atom below the crystal."]}, "run_times": {"this_property": ["r²SCAN single point with band energies, 3 runs (4 atoms, 528 k-points): from 46 s to 63 s (both of those: bands at 320 k-points) on 4 vCPUs (Intel Xeon), summing to 2.7 min.", "r²SCAN single point with band energies, 2 runs (4 atoms, 528 k-points): 15 s (bands at 654 k-points) and 24 s (bands at 1,746 k-points) on 16 vCPUs (Intel Xeon).", "BoltzTraP2, band interpolation and Boltzmann transport, 3 runs (4 atoms, 4 bands): from 11 s (654 irreducible k-points) to 26 s (1,746 irreducible k-points) on 4 vCPUs (AMD EPYC), summing to 49 s.", "Together these used 25 vCPU-minutes."]}}